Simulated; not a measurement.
{"formula": "SrAl2O4", "space_group": "P2_1", "property": "the gap and the moments in a hybrid functional", "method": {"name": "a hybrid functional, starting from the crystal as relaxed in r²SCAN", "program": "dft", "settings": {"hybrid": "B3LYP"}, "run_in": "B3LYP", "as_run": ["The DFT code calculated the crystal as relaxed in r²SCAN, with no atom moved, in B3LYP, which has 20% exact exchange at every range, with parameters fitted to molecules."], "in_general": "Bands and any moments are made self-consistent in the hybrid from the ground state's magnetic order, with atoms held and without spin–orbit coupling. The less a crystal screens, the more exact exchange it needs. In our tests against 125 nonmagnetic solids' measured gaps, HSE06 was mostly nearer where PBE0 gave under 5 eV, which averaged 0.5 too wide. PBE0 was nearer above. Beyond 6.5 eV both fell short. The DFT code gives the levels and the moments, and our own scripts find the band edges among them."}, "notes": ["The DFT code calculated the crystal as relaxed in r²SCAN, with no atom moved, in B3LYP, which has 20% exact exchange at every range, with parameters fitted to molecules."], "values": {"band_gap_by_B3LYP_in_eV": 6.35}, "structure": {"cell": {"a": 5.164, "b": 8.808, "c": 8.445, "beta": 93.5}, "sites": [["Sr", "2a", 0.199, 0, 0.0303], ["Sr", "2a", 0.2516, 0.9929, 0.4898], ["Al", "2a", 0.2, 0.323, 0.32], ["Al", "2a", 0.2222, 0.3247, 0.7082], ["Al", "2a", 0.2713, 0.6547, 0.2], ["Al", "2a", 0.2883, 0.662, 0.8099], ["O", "2a", 0.0623, 0.1985, 0.8287], ["O", "2a", 0.0979, 0.8276, 0.7941], ["O", "2a", 0.1016, 0.5093, 0.7322], ["O", "2a", 0.1181, 0.275, 0.5131], ["O", "2a", 0.3439, 0.5027, 0.3282], ["O", "2a", 0.3541, 0.6064, 0.0082], ["O", "2a", 0.4083, 0.1769, 0.2687], ["O", "2a", 0.4369, 0.8218, 0.2639]], "relaxed_in": "r²SCAN", "starting_structure": "a measured one from the Crystallography Open Database"}, "notes_on_the_results": {"notes": ["Band gap (B3LYP): 6.35 eV, indirect, from the zone-boundary point k = (0.5, 0, 0) to Γ. The least direct gap is 6.43 eV, at Γ. r²SCAN's own gap is 4.92 eV, and its least direct gap is 5.01 eV. Here k is in the reciprocal axes of the conventional cell."]}, "run_times": {"this_calculation": ["B3LYP single point with band energies (28 atoms, 16 k-points, bands at 4 k-points): 36 s on 16 vCPUs (Intel Xeon)."]}}